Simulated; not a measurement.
{"formula": "Hf5VN6", "space_group": "C2/m", "property": "band gap", "method": {"name": "HSE06, without phonons or spin–orbit coupling", "program": "dft", "known_error": "In our tests HSE06 left no gap in two magnets that are measured to have one of about 1 eV or more."}, "notes": ["The calculation keeps the crystal's symmetry, so it could miss a gap that needs orbitals or charges to order, or atoms to pair.", "The remaining notes are on the crystal's structure and ground state.", "r²SCAN can give a metal moments that are too large, or that the real one lacks, and can choose the wrong order."], "values": {"band_gap_eV": 0.0}, "structure": {"cell": {"a": 5.498, "b": 9.536, "c": 5.49, "beta": 109.44}, "sites": [["Hf", "2a", 0, 0, 0], ["Hf", "4g", 0, 0.3386, 0], ["Hf", "4h", 0, 0.1654, 0.5], ["V", "2d", 0, 0.5, 0.5], ["N", "4i", 0.2504, 0, 0.7459], ["N", "8j", 0.2505, 0.1664, 0.2497]], "relaxed_in": "r²SCAN", "starting_structure": "a calculated one from the Alexandria database"}, "ground_state": {"method": "r²SCAN", "program": "dft", "energy_above_hull_meV_per_atom": 35, "band_gap_eV": 0.0, "band_gap_with_spin_orbit_eV": 0.0, "magnetic_order": "antiferromagnetic"}, "run_times": {"this_property": ["HSE06 single point with band energies, 2 runs (48 atoms, 9 k-points, bands at 11 k-points, spin-polarised): 1.9 to 2.4 min each on 32 vCPUs (AMD EPYC).", "PBEsol+U single point, 2 runs (48 atoms, 9 k-points, spin-polarised): 25 to 26 s each on 4 vCPUs (AMD EPYC).", "PBEsol+U search for the lowest filling of the orbitals (48 atoms, 9 k-points, spin-polarised, light settings): 1.9 min on 4 vCPUs (AMD EPYC).", "Together these used 2.5 vCPU-hours."]}}